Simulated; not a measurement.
{"formula": "RbSrAs", "space_group": "P4/nmm", "property": "band gap", "method": {"name": "HSE06, without phonons or spin–orbit coupling, but for the values that name the coupling", "program": "dft", "known_error": "In our tests on 150 semiconductors to which it gave 1 to 4 eV, HSE06 missed the measured gap by 0.3 eV on average, and was up to about 1 eV too narrow in ionic ones."}, "caution": "The crystal's structure or ground state is in some doubt; see the notes after the results.", "values": {"band_gap_eV": 1.54, "gap_type": "indirect", "valence_top_at": "M", "conduction_bottom_at": "Γ", "least_direct_gap_eV": 1.68, "least_direct_gap_at": "Γ", "band_gap_with_spin_orbit_eV": 1.53}, "structure": {"origin_choice": 2, "cell": {"a": 5.409, "c": 7.957}, "sites": [["Rb", "2c", 0.25, 0.25, 0.3802], ["Sr", "2a", 0.75, 0.25, 0], ["As", "2c", 0.25, 0.25, 0.8077]], "relaxed_in": "r²SCAN+rVV10", "starting_structure": "a calculated one, made by putting other elements into a structure from the Materials Project or the Crystallography Open Database and relaxing it with the learned potential PET-OMat"}, "ground_state": {"method": "r²SCAN+rVV10", "program": "dft", "energy_above_hull_meV_per_atom": 26, "band_gap_eV": 1.31, "magnetic_order": "none"}, "notes_on_the_results": {"notes": ["The gap with spin–orbit coupling is HSE06's, less the 0.01 eV that the coupling takes from the gap in r²SCAN on this structure.", "The remaining notes are on the crystal's structure and ground state.", "The crystal lies 26 meV per atom above another structure of this formula, one from OQMD in space group Pnma."]}, "run_times": {"this_property": ["HSE06 single point (6 atoms, 64 k-points): 18 s on 16 vCPUs (Intel Xeon).", "r²SCAN single point, 2 runs (6 atoms): 4 s (36 k-points) and 7 s (150 k-points) on 4 vCPUs (AMD EPYC).", "r²SCAN single point with band energies, 2 runs (6 atoms, 36 k-points): 5 s (bands at 6 k-points) and 9 s (bands at 46 k-points) on 4 vCPUs (AMD EPYC).", "r²SCAN+SOC single point with band energies (6 atoms, 36 k-points, with a search for the band edges over many further k-points): 7 s on 16 vCPUs (AMD EPYC).", "Together these used 8.3 vCPU-minutes.", "Of these, the runs added for a study of the band edges with spin–orbit coupling (methods run: r²SCAN, r²SCAN+SOC) used 3.5 vCPU-minutes.", "A calculation may also rest on runs that weren't added for it."]}}